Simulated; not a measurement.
{"formula": "Ca3N2", "space_group": "Pbcn", "property": "Bader charges", "method": {"name": "r²SCAN, with Bader's analysis of the density", "program": "our DFT code", "known_error": "In our tests on over 100 crystals, our DFT code's and VASP's mean charges of an element differed by 0.01 e in the median, and by about 0.3 e at most, in perchlorates, where our DFT code's match a calculation with all the electrons."}, "notes": ["A Bader charge is not an oxidation state: in a salt it's usually smaller, and in an alloy it also counts how the atoms share the space.", "Our own script averages the atoms' charges, and gives any maximum of the density on a bond between two like atoms of a non-metal or metalloid to those atoms.", "The remaining notes are on the crystal's structure and ground state.", "The gap in r²SCAN is typically 20 to 30% too narrow, by our tests."], "caution": "The crystal's structure or ground state is in some doubt; see the notes after the results.", "values": {"mean_charges_e": {"Ca": 1.37, "N": -2.06}, "mean_basin_volumes_Å3": {"Ca": 13.9, "N": 22.6}}, "structure": {"cell": {"a": 8.899, "b": 6.178, "c": 6.322}, "sites": [["Ca", "4c", 0, 0.0442, 0.25], ["Ca", "8d", 0.1526, 0.3934, 0.6052], ["N", "8d", 0.1121, 0.2473, 0.9687]], "relaxed_in": "r²SCAN", "starting_structure": "a calculated one from the Alexandria database"}, "ground_state": {"method": "r²SCAN", "program": "our DFT code", "energy_above_hull_meV_per_atom": 32, "magnetic_order": "none"}, "notes_on_the_results": {"notes": ["The remaining notes are on the crystal's structure and ground state.", "The crystal lies 32 meV per atom above another structure of this formula, one from the Materials Project in space group Ia-3."]}, "run_times": {"this_property": ["Our DFT code, r²SCAN single point with Bader charges (20 atoms, 120 k-points): 26 s on 4 vCPUs (AMD EPYC)."]}}